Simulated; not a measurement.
{"formula": "HgGa2Se4", "space_group": "I-4", "property": "an insulator's gap by GW with its levels iterated, and r²SCAN's screening held", "method": {"name": "evGW₀, starting from the crystal as relaxed in r²SCAN+rVV10", "program": "VASP 6.6.1; our DFT code", "as_run": ["evGW₀, by VASP on top of our DFT code's G₀W₀, on the structure that r²SCAN+rVV10 relaxed in our DFT code, without spin–orbit coupling or phonons. The levels in G are iterated, while the orbitals and the screening stay r²SCAN's."], "by_quantity": ["band gap, least direct gap: evGW₀"], "in_general": "The quasiparticle levels are put back into the Green's function until they reproduce themselves, while the orbitals and the screening stay r²SCAN's. That suits s and p semiconductors, and fails where r²SCAN's bands are poor. Spin–orbit coupling and phonons are left out. On nine simple solids it missed measured gaps, with phonons' effect removed, by 0.1 eV on average and 0.4 at worst. Our DFT code calculates the first step and VASP the further cycles. Our own scripts extrapolate the first step in plane waves and k-points, add the cycles' change, and interpolate onto denser bands."}, "notes": ["evGW₀, by VASP on top of our DFT code's G₀W₀, on the structure that r²SCAN+rVV10 relaxed in our DFT code, without spin–orbit coupling or phonons. The levels in G are iterated, while the orbitals and the screening stay r²SCAN's."], "structure": {"cell": {"a": 5.756, "c": 10.782}, "sites": [["Hg", "2a", 0, 0, 0], ["Ga", "2b", 0, 0, 0.5], ["Ga", "2c", 0, 0.5, 0.25], ["Se", "8g", 0.2227, 0.24, 0.64]], "relaxed_in": "r²SCAN+rVV10", "starting_structure": "a calculated one from the Materials Project"}, "values": {"band_gap_by_evGW₀_in_eV": 2.24, "least_direct_gap_by_evGW₀_in_eV": 2.24}, "notes_on_the_results": {"notes": ["Band gap by evGW₀: 2.24 eV, direct, at Γ.", "Between the two edge states r²SCAN gives a gap of 1.44 eV, one step of GW from it gives 2.13 and evGW₀ gives 2.24.", "One step keeps only the share Z of the correction, 0.77 at the top and 0.79 at the bottom, and iterating the levels restores part of the rest.", "Convergence: the first step is our DFT code's, extrapolated in its k-mesh and basis, with a remainder that is fitted to higher cutoffs in small cells. What the cycles add to it is VASP's, on 16 k-points with the screening cut off at 100 eV. The numerical error is about ±0.08 eV, its largest part from the first step's extrapolations.", "Spin–orbit coupling narrows r²SCAN's gap by 0.12 eV, which isn't included."], "on_the_method": {"caveats": ["The numerical error is about ±0.08 eV, its largest part from the first step's extrapolations."], "uncertainty_of_the_calculation": {"band gap": "0.08 eV"}}}, "run_times": {"this_calculation": ["Our DFT code, G₀W₀@r²SCAN quasiparticle energies with their ground state, 5 runs (7 atoms): from 9 s (4 k-points, 461 bands, 100 eV screening cutoff) to 70 s (4 k-points, 1,763 bands, 260 eV screening cutoff) on 4 vCPUs (Intel Xeon), summing to 2.6 min.", "Our DFT code, G₀W₀@r²SCAN quasiparticle energies with their ground state (7 atoms, 4×4×4 k-mesh, 461 bands, 100 eV screening cutoff): 49 s on 16 vCPUs (Intel Xeon).", "Our DFT code, r²SCAN+rVV10 single point with band energies (7 atoms, 4×4×4 k-mesh, bands at 11 k-points): 9 s on 4 vCPUs (Intel Xeon).", "Our DFT code, r²SCAN single point, 2 runs (7 atoms): 8 s (4×4×4 k-mesh) and 13 s (245 k-points) on 4 vCPUs (Intel Xeon).", "Our DFT code, r²SCAN single point with band energies, 2 runs (7 atoms, 4×4×4 k-mesh): 7 s (bands at 3 k-points) and 16 s (bands at 62 k-points) on 4 vCPUs (Intel Xeon).", "Our DFT code, r²SCAN+SOC single point with band energies (7 atoms, 4×4×4 k-mesh, with a search for the band edges over many further k-points): 8 s on 16 vCPUs (AMD EPYC)."]}}